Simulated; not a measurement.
{"formula": "Sc3Mg5", "space_group": "Im-3m", "property": "magnetic ground state among collinear orders", "method": {"name": "r²SCAN", "program": "dft", "known_error": "On metals with no moment on V to Ni or in an f shell in our tests, it told rightly whether a magnet has a net moment or is an antiferromagnet in 4 of 7, gave moments to 7 of 18 that have no magnetic order, and made weak magnets' moments several times too large. Its competing phases and elements may have used any of our builds. Put on one zero, their energies agreed within 0.13 meV per atom in nine of ten, but about one magnetic run in fifty ended in another state."}, "structure": {"cell": {"a": 7.176}, "sites": [["Sc", "6b", 0, 0.5, 0.5], ["Mg", "2a", 0, 0, 0], ["Mg", "8c", 0.25, 0.25, 0.25]], "relaxed_in": "r²SCAN", "starting_structure": "a calculated one, made by putting other elements into a structure from the Materials Project or the Crystallography Open Database and relaxing it with the learned potential PET-OMat"}, "values": {"magnetic_order": "none", "kind_of_order_is_decided_in_this_method": true, "net_moment_μB_per_formula_unit": 0.0}, "ground_state": {"method": "r²SCAN", "program": "dft", "energy_above_hull_meV_per_atom": 1}, "notes_on_the_results": {"notes": ["The crystal's relaxation began in space group I4/mmm with 8 atoms in the primitive cell, and ended within 0.03 Å of the higher symmetry of space group Im-3m.", "No lower state came from starting with parallel or opposed spins."]}}